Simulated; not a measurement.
{"formula": "HfC", "space_group": "Fm-3m", "property": "relaxed structure and ground state", "method": {"name": "r²SCAN", "program": "ABINIT 10.8.3", "in_general": "The crystal is relaxed with density functional theory in ABINIT, a plane-wave PAW code, using r²SCAN, a meta-GGA functional, with spin. DFT starts from a learned potential's guess (PET-MAD or PET-OMat) where that lies near the starting structure, and from the starting structure too where the guess goes far. A few collinear magnetic orders are tried wherever a moment survives, and the relaxation keeps the starting symmetry unless such an order lowers it. All this is at 0 K, for perfectly ordered crystals, without zero-point energy, spin–orbit coupling, a Hubbard U or long-range dispersion forces. ABINIT's PAW files are the JTH set, which was made with PBE."}, "values": {"volume_Å3_per_atom": 12.49, "density_g_per_cm3": 12.66, "formation_energy_eV_per_atom": -1.096, "band_gap_eV": 0.0, "magnetic_order": "none"}, "structure": {"cell": {"a": 4.641}, "sites": [["Hf", "4a", 0, 0, 0], ["C", "4b", 0.5, 0.5, 0.5]], "relaxed_in": "r²SCAN", "starting_structure": "a calculated one from the Materials Project", "before_relaxation": {"space_group": "Fm-3m", "cell": {"a": 4.634}, "sites": [["Hf", "4a", 0, 0, 0], ["C", "4b", 0.5, 0.5, 0.5]]}}, "notes_on_the_results": {"notes": ["Relaxed HfC: space group Fm-3m, 2 atoms in the primitive cell, 12.49 Å³ per atom, 12.66 g/cm³", "Neighbours: Hf has 6 C at 2.32 Å and 12 Hf at 3.28 Å [HfC₆ octahedron]. C has 6 Hf at 2.32 Å.", "Formation energy: −1.096 eV per atom, from hcp Hf (space group P6_3/mmc) and graphite (space group P6_3/mmc).", "Magnetism: no moments. No lower state came from starting with parallel spins.", "Band gap (r²SCAN): none, so it is a metal. Its electrons could fill whole bands, but these overlap the next by at least 1.44 eV. The density of states at the Fermi level, averaged over about 0.1 eV, is 0.11 per eV per atom."]}, "run_times": {"this_calculation": ["ABINIT, r²SCAN single point, 3 runs (2 atoms, light settings): from 25 s (6×6×6 k-mesh, spin-polarised) to 36 s (12×12×12 k-mesh, spin-polarised) on 16 vCPUs (AMD EPYC), summing to 88 s.", "The learned potential PET-OMat, finite-difference Hessian to precondition DFT's relaxation, 2 runs (2 atoms): 8 to 9 s each on 4 vCPUs (AMD EPYC).", "ABINIT, r²SCAN relaxation, 2 runs (2 atoms): 29 s (16×16×16 k-mesh, 1 step) and 32 s (12×12×12 k-mesh, 2 steps) on 16 vCPUs.", "ABINIT, r²SCAN single point with band energies (2 atoms, 12×12×12 k-mesh, bands at 145 k-points): 29 s on 16 vCPUs (AMD EPYC).", "Together these used 49 vCPU-minutes."]}}